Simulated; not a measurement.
{"formula": "La2RhIr3P4", "space_group": "P-4m2", "property": "magnetic moments under pressure", "method": {"name": "r²SCAN, from cells of slightly less and more volume with the shape and atoms relaxed, at 0 K", "program": "dft", "known_error": "In our tests of r²SCAN on three strongly magnetic metals, the net moment's fall with pressure was within 12% of the measured one in two of them, but three times too small in YFe₂, and in 29 crystals whose d ln m/d ln V was 1 or more, another meta-GGA found no magnetic order in half, and typically differed by a factor of two in the rest."}, "notes": ["The values leave out spin–orbit coupling."], "caution": "The crystal's structure or ground state is in some doubt; see the notes after the results.", "structure": {"cell": {"a": 4.219, "c": 9.583}, "sites": [["La", "2g", 0, 0.5, 0.2577], ["Rh", "1a", 0, 0, 0], ["Ir", "1b", 0.5, 0.5, 0], ["Ir", "2g", 0, 0.5, 0.6103], ["P", "1c", 0.5, 0.5, 0.5], ["P", "1d", 0, 0, 0.5], ["P", "2g", 0, 0.5, 0.8633]], "relaxed_in": "r²SCAN", "starting_structure": "a calculated one from the Alexandria database"}, "values": {"log_moment_slope_with_log_volume": null, "hydrostatic_bulk_modulus_GPa": 175}, "ground_state": {"method": "r²SCAN", "program": "dft", "energy_above_hull_meV_per_atom": 8, "magnetic_order": "ferromagnetic", "kind_of_order_is_decided_in_this_method": false}, "notes_on_the_results": {"notes": ["With 2% less and more volume (steps of 0.02 in ln V), and the shape and atoms relaxed, in the same magnetic order, the pressure changes by +3.67 and −3.31 GPa, which is a bulk modulus of 175 GPa. Each 1% of volume changes a by 0.38% and c by 0.24%.", "The moments are too weak for a slope, at 0.033 μB per atom. From the squeezed cell to the stretched one, the integral of the spin density's size is 0.022, 0.033 and 0.046 μB per atom.", "The remaining notes are on the crystal's structure and ground state.", "The magnetic order is undecided, since the lowest states are too close to rank with confidence. DFT often gives a metal weak moments that the real one lacks, so this one's may not be real.", "Spin–orbit coupling takes the ground state's largest spin moment from 0.16 to 0.11 μB."]}, "run_times": {"this_property": ["r²SCAN relaxation in a fixed cell, 7 runs (10 atoms, 576 k-points, spin-polarised): from 31 s (4 steps) to 63 s (5 steps) on 16 vCPUs (AMD EPYC), summing to 5.2 min."]}}